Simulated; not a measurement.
{"formula": "GdIrBN", "space_group": "P4/nmm", "property": "magnetic ground state among collinear orders", "method": {"name": "r²SCAN", "program": "dft", "known_error": "On compounds whose moments are Gd's in our tests, it told rightly whether a magnet has a net moment or is an antiferromagnet in 74 of 88, and gave a net moment to 14 of the 68 antiferromagnets. Its competing phases and elements may have used any of our builds. Put on one zero, their energies agreed within 0.13 meV per atom in nine of ten, but about one magnetic run in fifty ended in another state."}, "notes": ["The moments are spins alone, and a site's is that within a sphere whose radius is about 0.4 of its atom's shortest bond.", "The values with spin–orbit coupling rest on a further run, with no atom moved and the spins started along c. All the others leave it out.", "r²SCAN can choose the wrong magnetic order in a metal."], "caution": "Some of these results are doubtful; see the notes after them.", "structure": {"origin_choice": 2, "cell": {"a": 3.75, "c": 7.486}, "sites": [["Gd", "2c", 0.25, 0.25, 0.3365], ["Ir", "2a", 0.75, 0.25, 0], ["B", "2c", 0.25, 0.25, 0.8464], ["N", "2c", 0.25, 0.25, 0.6461]], "relaxed_in": "r²SCAN", "starting_structure": "a calculated one from the Open Quantum Materials Database"}, "values": {"magnetic_order": "antiferromagnetic", "kind_of_order_is_decided_in_this_method": false, "net_moment_μB_per_formula_unit": 0.0, "site_moments_μB": {"Gd": [6.87, -6.87], "N": [0.05, -0.05]}, "with_spin_orbit": {"sizes_of_spin_moments_μB": {"Gd": 6.85}}, "without_it_on_the_same_k_points": {"sizes_of_spin_moments_μB": {"Gd": 6.87}}, "list_of_orders": [{"order": "spins opposed in all of the Gd–Gd pairs at 3.61 Å, none at 5.30 Å, none at 5.69 Å and all at 7.49 Å", "energy_meV_per_magnetic_atom": -2.7}, {"order": "the ground state's order (spins opposed in none of the Gd–Gd pairs at 3.61 Å, none at 5.30 Å, all at 5.69 Å and all at 7.49 Å)", "energy_meV_per_magnetic_atom": -2.5}, {"order": "spins opposed in all of the Gd–Gd pairs at 3.61 Å, none at 5.30 Å, all at 5.69 Å and none at 7.49 Å", "energy_meV_per_magnetic_atom": -1.3}, {"order": "spins opposed in half of the Gd–Gd pairs at 3.61 Å, none at 5.30 Å, half at 5.69 Å and none at 7.49 Å", "energy_meV_per_magnetic_atom": -0.1}, {"order": "parallel spins", "energy_meV_per_magnetic_atom": 0}, {"order": "spins opposed in half of the Gd–Gd pairs at 3.61 Å, all at 5.30 Å, half at 5.69 Å and none at 7.49 Å", "energy_meV_per_magnetic_atom": 0.1}]}, "ground_state": {"method": "r²SCAN", "program": "dft", "energy_above_hull_meV_per_atom": 0}, "notes_on_the_results": {"notes": ["By their coarse meshes of k-points, the list's energies can be several meV off.", "The magnetic order is undecided, since the lowest states are too close to rank with confidence. One of them has a net moment of 7.0 μB per formula unit, and the values are for another. Spins are parallel out to 5.30 Å, and opposed in all of the Gd–Gd pairs at 5.69 Å and in none at 6.41 Å. The spins form (001) layers 2.5 to 5.0 Å apart, two up and two down. The pairs that N bridges at over 140° are Gd–N–Gd at 5.30 Å (174°), all parallel.", "This is the lowest state found from eight collinear starts. The list's distances and energies, per Gd, are from rougher runs with fewer k-points, on the structure relaxed from parallel spins. With the full k-points, and relaxed only where that promised a gain, this state lies 0.8 meV per Gd below parallel spins. Relaxing this order promised next to no gain, so its structure is the one to which the parallel start relaxed. The order that is lowest in the list has no final run to set against this one, so the pattern of the opposed spins is in doubt. The list leaves out further states, from +0.1 up."]}}